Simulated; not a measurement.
{"formula": "CaIn", "space_group": "I4/mmm", "property": "phonon-limited electrical resistivity", "method": {"name": "Harmonic phonons and their coupling to the electrons by linear response in r²SCAN, without spin–orbit coupling, and then the Boltzmann equation, whose result our own script scales to the converged plasma energy", "program": "dft", "known_error": "In our tests it gave 0.35 to 1.6 times the measured resistivities of 37 compounds, and typically 0.85 times."}, "notes": ["The mesh of phonons stands for a supercell 13 Å wide. The electrons' smearing of 0.4 eV, with which the phonons were calculated, can hide a weak charge-density wave. For the sums over the Fermi surface, the phonons and their coupling were interpolated onto a much denser mesh.", "The resistivity that is given without an axis is the inverse of the conductivity's mean over directions, the mean free path is a mean too, and the plasma energy a root mean square.", "In our tests on 20 superconductors, λ in r²SCAN was typically 1.5 times the value inferred from experiment."], "values": {"resistivity_300K_microohm_cm": 25, "resistivity_by_axis_300K_microohm_cm": {"a": 41, "c": 14}, "resistivity_rise_300K_percent_per_K": 0.35, "resistivity_77K_microohm_cm": 5.1, "resistivity_of_8nm_wire_along_best_of_three_axes_300K_microohm_cm": 19, "current_weighted_mean_free_path_300K_nm": 9.3, "drude_lifetime_300K_fs": 12, "electronic_thermal_conductivity_by_wiedemann_franz_300K_W_per_m_K": 29, "plasma_energy_eV": 4.1, "plasma_energy_by_axis_eV": {"a": 3.0, "c": 5.7}, "root_mean_square_fermi_speed_1e6_m_per_s": 0.67, "states_of_both_spins_at_fermi_level_per_eV_per_atom": 0.4, "electron_phonon_coupling_lambda": 0.33, "transport_electron_phonon_coupling": 0.36, "phonon_energy_below_which_half_of_the_transport_coupling_lies_meV": 9.5, "phonon_energy_below_which_half_of_the_resistivity_at_77K_lies_meV": 9.1}, "structure": {"cell": {"a": 7.361, "c": 8.34}, "sites": [["Ca", "4d", 0, 0.5, 0.25], ["Ca", "4e", 0, 0, 0.2078], ["In", "8h", 0.2822, 0.2822, 0]], "relaxed_in": "r²SCAN", "starting_structure": "a calculated one from the Materials Project"}, "ground_state": {"method": "r²SCAN", "program": "dft", "energy_above_hull_meV_per_atom": 0, "magnetic_order": "none"}, "notes_on_the_results": {"notes": ["In μΩ cm, the resistivity is 1207 times the transport coupling, λ_tr, over the square of the plasma energy in eV, times 0.98 for how fully 300 K excites the phonons, and times 0.98 for the rest: the current favours the states that scatter least, and the bands change within kT of the Fermi level. The rise with temperature and the value at 77 K are by Ziman's formula, which at 77 K lay 10 to 80% above the full Boltzmann equation in our tests.", "The wire is a square one along c, the best of three directions at right angles, whose walls scatter every electron diffusely. Wires in other directions may differ: in our two tests on cubic metals, they gave up to 7% more in NiAl, and about twice as much in ReO₃.", "The mean free path isn't scaled to the converged plasma energy, and its convergence with the mesh for the Fermi surface wasn't checked. With an eighth of the points on the mesh for the Fermi surface, the resistivity comes out 3% lower, and changes by up to 3% along single directions, and the wire's differs by 1%. The full mesh's density of states is within 3% of the converged one. The phonons' own mesh wasn't refined."]}, "run_times": {"this_property": ["r²SCAN single point, 2 runs (8 atoms): 8 s (45 k-points) and 20 s (384 k-points) on 4 vCPUs (Intel Xeon).", "r²SCAN relaxation (8 atoms, 192 k-points, 2 steps): 17 s on 4 vCPUs (Intel Xeon).", "r²SCAN DFPT electron–phonon coupling with its ground state, Boltzmann resistivity and Eliashberg equations (8 atoms, 4×4×4 k-mesh, 2×2×2 q-mesh, 12×12×12 fine k- and q-mesh): 29 min on 16 vCPUs (Intel Xeon).", "Together these used 7.9 vCPU-hours."]}}